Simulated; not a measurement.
{"formula": "LaY3Sc", "space_group": "C2/c", "property": "altermagnetism and spin splitting", "method": {"name": "r²SCAN", "program": "dft", "known_error": "Its classing of a given order agreed with a second analysis for all 137 antiferromagnets in our tests, so it is as sure as the calculated order and structure."}, "caution": "The crystal's structure or ground state is in some doubt; see the notes after the results.", "structure": {"cell": {"a": 20.028, "b": 9.867, "c": 6.61, "beta": 94.06}, "sites": [["La", "4e", 0, 0.107, 0.25], ["La", "4e", 0, 0.7554, 0.25], ["Y", "8f", 0.0763, 0.4464, 0.3982], ["Y", "8f", 0.1501, 0.0966, 0.6056], ["Y", "8f", 0.169, 0.2609, 0.0853], ["Sc", "8f", 0.2176, 0.421, 0.6558]], "relaxed_in": "r²SCAN", "starting_structure": "a calculated one from the Alexandria database"}, "values": {"is_altermagnet": false, "largest_spin_moment_within_a_sphere_μB": 0.33, "best_other_order_less_best_altermagnet_meV_per_magnetic_atom": -3.0}, "ground_state": {"method": "r²SCAN", "program": "dft", "energy_above_hull_meV_per_atom": 91, "magnetic_order": "antiferromagnetic", "kind_of_order_is_decided_in_this_method": false}, "notes_on_the_results": {"notes": ["In the calculated order, spins are parallel out to 7.12 Å, and opposed in all of the Y3–Y3 pairs at 7.26 Å and in none of the Sc–Sc pairs at 7.47 Å. An element's sites are numbered as they come in the structure. The real crystal's pattern can be another.", "It isn't an altermagnet, since a translation takes one spin's atoms to the other's, which makes the two spins' bands the same at every k-point. Of the orders that were searched, the best altermagnet lies within 4 meV per magnetic atom of it, which is too close to rank.", "The remaining notes are on the crystal's structure and ground state.", "The magnetic order is undecided, since the lowest states are too close to rank with confidence. DFT often gives a metal weak moments that the real one lacks, so this one's may not be real."]}}